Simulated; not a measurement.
{"formula": "Mg2TaN3", "space_group": "Cmc2_1", "property": "relaxed structure and formation energy", "method": {"name": "r²SCAN", "program": "dft", "known_error": "On compounds other than oxides and halides in our tests, it missed measured formation enthalpies by 0.06 eV per atom and volumes by 1.6% on average. Its competing phases and elements may have used one too. Put on one zero, their energies agreed within 0.13 meV per atom in nine of ten, but about one magnetic run in fifty ended in another state."}, "notes": ["A learned potential took the relaxation's first steps, and DFT finished it. No distortion of lower symmetry was looked for, except any that an order of spins or orbitals brings, so the crystal may be unstable against one.", "The values with spin–orbit coupling rest on a further run, with no atom moved. All the others leave it out.", "The hull is built from a list of measured and predicted phases of these elements, in the same method. Most of those were relaxed by a learned potential and then loosely by DFT, which in a few left the potential's cell as it was.", "In our tests the cohesive energies of 22 transition metals missed by 0.4 eV per atom on average, and a compound carries its elements' errors in proportion.", "A label such as N1 counts that element's sites, in the structure's order.", "The formation energy is relative to hcp Mg, bcc Ta and N₂ molecules.", "The relaxed crystal is itself among the listed phases, one from the Materials Project.", "The gap in r²SCAN is typically 20 to 30% too narrow, by our tests."], "values": {"formation_energy_eV_per_atom": -1.27, "energy_above_hull_meV_per_atom": 53, "cohesive_energy_eV_per_atom": 5.56, "band_gap_eV": 3.42, "gap_is_direct": false, "least_direct_gap_eV": 3.56, "density_g_per_cm3": 5.7, "volume_Å3_per_atom": 13.18, "magnetic_order": "none", "formation_energy_with_spin_orbit_eV_per_atom": -1.268, "band_gap_with_spin_orbit_eV": 3.38, "least_direct_gap_with_spin_orbit_eV": 3.52, "dimensions_of_bonding": 3, "is_polar": true, "nearest_neighbours_Å": {"Ta–N": 1.9, "Mg–N": 2.08}, "neighbours": {"Mg": "4 N (2 at 2.08, 1 at 2.11 and 1 at 2.15 Å) [MgN₄ tetrahedron, angles 103 to 116°]", "Ta": "4 N (2 at 1.90, 1 at 1.98 and 1 at 2.00 Å), 10 Mg at 3.30 to 3.46 Å and 2 Ta at 3.30 Å [TaN₄ tetrahedron]", "N1": "2 Ta at 1.98 and 2.00 Å and 2 Mg at 2.15 Å", "N2": "1 Ta at 1.90 Å and 3 Mg (2 at 2.08 and 1 at 2.11 Å)"}, "shortest_distances_of_other_pairs_Å": {"Mg–Mg": 3.25}, "lowest_mixture_of_other_formulas": [{"formula": "MgTaN2", "space_group": "I4_1/amd", "share_of_atoms": 0.667, "formation_energy_eV_per_atom": -1.292, "structure_is_from": "the Materials Project"}, {"formula": "Mg3N2", "space_group": "Ia-3", "share_of_atoms": 0.278, "formation_energy_eV_per_atom": -0.922, "structure_is_from": "the Materials Project"}, {"formula": "N2", "space_group": "Pa-3", "share_of_atoms": 0.056, "formation_energy_eV_per_atom": -0.016, "structure_is_from": "the Materials Project"}], "energy_above_that_mixture_meV_per_atom": -151}, "structure": {"cell": {"a": 10.123, "b": 5.94, "c": 5.259}, "sites": [["Mg", "8b", 0.1696, 0.1612, 0], ["Ta", "4a", 0, 0.3321, 0.4995], ["N", "4a", 0, 0.3498, 0.876], ["N", "8b", 0.1557, 0.176, 0.3994]], "relaxed_in": "r²SCAN", "before_relaxation": {"source": "a calculated one from the Materials Project", "space_group": "Cmc2_1", "cell": {"a": 10.136, "b": 5.939, "c": 5.27}, "sites": [["Mg", "8b", 0.1696, 0.1629, 0], ["Ta", "4a", 0, 0.3314, 0.4987], ["N", "4a", 0, 0.35, 0.8749], ["N", "8b", 0.1559, 0.175, 0.3984]]}}, "notes_on_the_results": {"notes": ["Through its 4 N, Mg shares corners with 7 Mg (Mg–N–Mg 102 to 109°) and 5 Ta. Through its 4 N, Ta shares corners with 10 Mg and 2 Ta (Ta–N–Ta 112°).", "The crystal lies 53 meV per atom above another structure of this formula, one built by analogy with a form of Mg₂NbN₃, in space group C2/m. That structure has a formation energy of −1.323 eV per atom and 10.4 Å³ per atom, and is listed with 12 atoms in its primitive cell. On its own mesh of k-points, that structure's gap is 1.5 eV in r²SCAN.", "No moments survive from a start with parallel spins.", "The band gap is indirect, from the zone-boundary point k = (0, 0, 0.5) to the zone-boundary point k = (1, 0, 0). The least direct gap lies at the zone-boundary point k = (1, 0, 0). Here k is in the reciprocal axes of the conventional cell."]}, "run_times": {"relaxation_and_ground_state": ["r²SCAN single point, 3 runs (12 atoms): from 5 s (48 k-points) to 24 s (240 k-points) on 4 vCPUs (AMD EPYC), summing to 46 s.", "r²SCAN relaxation (12 atoms, 72 k-points, 5 steps): 9 s on 4 vCPUs (Intel Xeon 6975P-C).", "r²SCAN single point with band energies, 5 runs (12 atoms, 72 k-points): from 8 s (bands at 8 k-points) to 37 s (bands at 84 k-points) on 4 vCPUs, summing to 83 s.", "r²SCAN+SOC single point with band energies (12 atoms, 48 k-points, bands at 12 k-points): 6 s on 16 vCPUs (AMD EPYC).", "Together these used 11 vCPU-minutes."]}}